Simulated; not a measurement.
{"formula": "SrMg2Bi2", "space_group": "C2/m", "property": "spin–orbit splittings at the band edges", "method": {"name": "r²SCAN with spin–orbit coupling", "program": "dft", "known_error": "In our tests on 11 semiconductors with no atom heavier than tellurium, r²SCAN's split-off energies were typically 5% under the measured ones (in Carrier and Wei, arXiv:cond-mat/0403409), while its gaps are usually too narrow, and its spin splittings have had only one test against measurement (Sakano et al., arXiv:1205.3005)."}, "notes": ["The bands, and so the gap, were made self-consistent with spin–orbit coupling, with no atom moved.", "The remaining notes are on the crystal's structure and ground state.", "Without spin–orbit coupling, the gap in r²SCAN+rVV10 of a compound of Pb, Bi or Po can be far wider than the real one, as it is in PbTe and Bi₂Te₃.", "With spin–orbit coupling a gap in r²SCAN+rVV10 is usually too narrow, so it needn't be nearer the real one than the gap without."], "structure": {"cell": {"a": 6.994, "b": 6.152, "c": 7.582, "beta": 105.36}, "sites": [["Sr", "2a", 0, 0, 0], ["Mg", "4h", 0, 0.246, 0.5], ["Bi", "4i", 0.3297, 0, 0.7481]], "relaxed_in": "r²SCAN+rVV10", "starting_structure": "a calculated one from the Alexandria database"}, "values": {"r²SCAN_gap_without_the_coupling_eV": 0.4, "r²SCAN_gap_with_the_coupling_eV": 0.0}, "ground_state": {"method": "r²SCAN+rVV10", "program": "dft", "energy_above_hull_meV_per_atom": 89, "magnetic_order": "none"}, "notes_on_the_results": {"notes": ["With the coupling any gap is under 0.05 eV in this functional, so there are no band edges to tell of.", "HSE06 with the coupling keeps a gap, of 0.08 eV.", "The remaining notes are on the crystal's structure and ground state.", "The crystal lies 89 meV per atom above another structure of this formula, one from the Materials Project in space group P-3m1."]}, "run_times": {"this_property": ["r²SCAN single point, 2 runs (5 atoms): 9 s (75 k-points) and 16 s (252 k-points) on 4 vCPUs (Intel Xeon).", "r²SCAN single point with band energies, 2 runs (5 atoms, 147 k-points): 15 s (bands at 10 k-points) and 27 s (bands at 219 k-points) on 4 vCPUs (Intel Xeon).", "r²SCAN+SOC single point with band energies (5 atoms, 108 k-points, with a search for the band edges over many further k-points): 5 s on 16 vCPUs (AMD EPYC).", "Together these used 5.8 vCPU-minutes."]}}